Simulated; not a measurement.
{"formula": "K3GdF6", "space_group": "P2_1/c", "property": "the electronic and static permittivities, Born charges and optical vibrations at Γ", "method": {"name": "the dielectric response, starting from the crystal as relaxed in r²SCANh", "program": "our DFT code", "run_in": "r²SCAN, with HSE06's ε∞", "as_run": ["A magnet's response isn't set up here in r²SCANh, so the crystal was relaxed again in r²SCAN. Its cell is then 0.1% larger, and its gap on the k-mesh is 6.32 eV."], "in_general": "Perturbation theory gives the electronic permittivity and, except in most magnets, the Born charges. Where it can't take the ground state's functional, another stands in. Harmonic vibrations give the ions' part. Against measurements, r²SCAN's electronic permittivity was typically 5% off (HSE06's 2%), at worst 31% high or 66% low, and the top frequency 3%. Across 120 crystals, r²SCAN's static permittivity was typically 4% off below 20, and 21% above. Our DFT code gives the electrons' response and force constants. A repeat uses VASP. Our own scripts take slopes where runs give only forces or Berry phases, impose symmetry and sum rules, find the modes, and apply Gonze and Lee's formulas.", "caveats": ["Our DFT code calculated the vibrations at Γ and the Born charges in r²SCAN, from the forces and the Berry phases with atoms moved, for the relaxed crystal, in its magnetic order. Perturbation theory here doesn't take that functional with spin, so the electronic permittivity is HSE06's, on the same structure. In our tests HSE06's electronic permittivity was 5% below the measured one in MnO, and 7 to 25% below PBEsol+U's in four oxides."]}, "notes": ["A magnet's response isn't set up here in r²SCANh, so the crystal was relaxed again in r²SCAN. Its cell is then 0.1% larger, and its gap on the k-mesh is 6.32 eV.", "Our DFT code calculated the vibrations at Γ and the Born charges in r²SCAN, from the forces and the Berry phases with atoms moved, for the relaxed crystal, in its magnetic order. Perturbation theory here doesn't take that functional with spin, so the electronic permittivity is HSE06's, on the same structure. In our tests HSE06's electronic permittivity was 5% below the measured one in MnO, and 7 to 25% below PBEsol+U's in four oxides."], "caution": "Some of these results are doubtful; see the notes after them.", "values": {"electronic_permittivity": "1.92 (in HSE06, on the structure from r²SCAN)", "static_permittivity": null, "refractive_index": "1.384 (in HSE06, on the structure from r²SCAN)", "birefringence": "0.009 (in HSE06, on the structure from r²SCAN)", "lowest_optical_vibration_at_Γ_in_cm⁻¹": "26 (in r²SCAN)", "highest_vibration_at_Γ_without_the_longitudinal_shift_in_cm⁻¹": "459 (in r²SCAN)", "highest_vibration_at_Γ_with_the_longitudinal_shift_in_cm⁻¹": 459}, "structure": {"cell": {"a": 6.333, "b": 6.607, "c": 10.869, "beta": 124.02}, "sites": [["K", "2a", 0, 0, 0], ["K", "4e", 0.2207, 0.0558, 0.7418], ["Gd", "2d", 0.5, 0, 0.5], ["F", "4e", 0.165, 0.18, 0.4475], ["F", "4e", 0.246, 0.7302, 0.4199], ["F", "4e", 0.3985, 0.0678, 0.273]], "relaxed_in": "r²SCANh", "starting_structure": "a calculated one from the Materials Project"}, "notes_on_the_results": {"notes": ["Electronic permittivity ε∞, with the ions held: 1.92 along b, and from 1.90 to 1.93 in the plane of a and c, with a mean of 1.92. Well below the gap and above the vibrations, the mean gives a refractive index of 1.384, and the birefringence is 0.009.", "Born charges in e, as means over directions: K1 +1.19, K2 +1.15, Gd +3.43, F1 −1.16 (principal values −1.70, −0.90 and −0.87), F2 −1.16 (principal values −1.73, −0.90 and −0.84), F3 −1.15 (principal values −1.67, −0.97 and −0.82).", "The static permittivity is too unsure to count as a result. It rests on a polar vibration so soft, at 33 cm⁻¹, that a small error in the forces would change it by more than a fifth. As calculated, the static permittivity would be 8.60 along b, and from 6.40 to 23.3 in the plane of a and c, with a mean of 12.8. The lowest vibration that adds 0.1 or more is at 26 cm⁻¹ (kinetic energy 48% F, 37% Gd and 14% K). The polar vibrations' mean frequency, weighted by what each adds and taken over inverse squares, is only roughly 40 cm⁻¹.", "Optical vibrations at Γ, without the longitudinal shift, run from 26 to 459 cm⁻¹, and number 57. The lowest one's kinetic energy is 48% F, 37% Gd and 14% K, and the highest one's 100% F. With the field that a long polar wave brings, the polar vibrations reach 441 cm⁻¹ at most, so the highest frequency is still the 459 of one that isn't polar.", "For comparison, the crystal was relaxed again and calculated wholly in PBEsol. Its volume there is 0.4% smaller. That gives a mean electronic permittivity of 2.07 and no firm static one, with the lowest vibration at 17 cm⁻¹."], "on_the_method": {"caveats": ["The static permittivity is too unsure to count as a result. It rests on a polar vibration so soft, at 33 cm⁻¹, that a small error in the forces would change it by more than a fifth."]}}, "run_times": {"this_calculation": ["Our DFT code, r²SCAN single point (20 atoms, 24 k-points, spin-polarised): 12 s on 4 vCPUs (AMD EPYC).", "Our DFT code, r²SCAN single point (20 atoms, 96 k-points, spin-polarised): 11 s on 16 vCPUs (AMD EPYC).", "Our DFT code, r²SCAN relaxation (20 atoms, 24 k-points, spin-polarised, 4 steps): 11 s on 16 vCPUs (AMD EPYC).", "Our DFT code, r²SCAN single point with band energies, 2 runs (20 atoms, 96 k-points, spin-polarised): 22 s (bands at 34 k-points) and 34 s (bands at 86 k-points) on 16 vCPUs (AMD EPYC).", "Our DFT code, r²SCAN finite-difference Γ-point phonons with their ground state (20 atoms, 24 k-points, spin-polarised): 8.2 min on 16 vCPUs (AMD EPYC).", "Our DFT code, r²SCAN single point with Berry-phase polarisation, 31 runs (20 atoms, 48 k-points, spin-polarised): 65 s to 2.5 min each on 16 vCPUs, summing to 47 min.", "Our DFT code, HSE06 single point (20 atoms, 8 k-points, spin-polarised): 33 s on 16 vCPUs (Intel Xeon).", "Our DFT code, HSE06 DFPT permittivity and Born charges with their ground state (20 atoms, 8 k-points, spin-polarised): 4.3 min on 32 vCPUs (AMD EPYC).", "Our DFT code, PBEsol single point (20 atoms, 24 k-points, spin-polarised): 8 s on 4 vCPUs (AMD EPYC).", "Our DFT code, PBEsol single point (20 atoms, 96 k-points, spin-polarised): 12 s on 16 vCPUs (AMD EPYC).", "Our DFT code, PBEsol relaxation (20 atoms, 24 k-points, spin-polarised, 4 steps): 9 s on 16 vCPUs (AMD EPYC).", "Our DFT code, PBEsol single point with band energies, 2 runs (20 atoms, 96 k-points, spin-polarised): 21 s (bands at 86 k-points) and 21 s (bands at 39 k-points) on 16 vCPUs (AMD EPYC).", "Our DFT code, PBEsol DFPT Γ-point phonons, permittivity and Born charges with their ground state (20 atoms, 24 k-points, spin-polarised): 8.1 min on 16 vCPUs (AMD EPYC).", "Together these used 20 vCPU-hours."]}}